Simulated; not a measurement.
{"formula": "K2YPaSe4", "space_group": "P2/m", "property": "electric field gradients and quadrupole couplings", "method": {"name": "r²SCAN+rVV10", "program": "dft", "known_error": "In our tests on 74 crystals, none a known magnet or with a U, 83 quadrupole couplings lay typically 10% from the measured ones, but small ones can be far off, and in four salts with nearly degenerate d orbitals Fe's Mössbauer splittings were mostly 1.6 to 3 times too large."}, "notes": ["The gradients are for atoms at rest. Vzz is the tensor's principal value of largest size. A coupling is the size of eQVzz/h, for the isotope's tabulated quadrupole moment Q (Stone, IAEA, INDC(NDS)-0833, 2021). A site's number counts its element's sites in the structure's order.", "Spin–orbit coupling is left out, which can move the gradients at and beside Pa. In our tests it moved some heavy elements' by next to nothing, and Bi's in Bi₂Se₃ by over half.", "The gradients are those of the magnetic state, whose order, uneven filling of the orbitals or slight distortion can give a site a gradient or an asymmetry that the structure's symmetry forbids. Where it makes a site's atoms differ, the largest is given. An NQR line leaves out the hyperfine field of that order, which would split it.", "The remaining notes are on the crystal's structure and ground state.", "Few compounds of Pa have been made, so a missing competing phase is likelier than usual.", "A partly filled 5f shell has several states in r²SCAN, and a calculation can end in one that is up to 0.1 eV per atom above the lowest, with another gap and another ranking of the magnetic orders.", "r²SCAN puts the filled 5f levels of protactinium too high and the empty ones too low, which can close a gap.", "r²SCAN+rVV10 can give a metal moments that are too large, or that the real one lacks, and can choose the wrong order."], "caution": "Some of these results are doubtful; see the notes after them.", "structure": {"cell": {"a": 7.319, "b": 4.162, "c": 7.976, "beta": 107.39}, "sites": [["K", "1a", 0, 0, 0], ["K", "1e", 0.5, 0.5, 0], ["Y", "1f", 0, 0.5, 0.5], ["Pa", "1g", 0.5, 0, 0.5], ["Se", "2m", 0.2335, 0, 0.7103], ["Se", "2n", 0.2564, 0.5, 0.286]], "relaxed_in": "r²SCAN+rVV10", "starting_structure": "a calculated one from the Alexandria database"}, "values": {"sites": {"K1": {"Vzz_1e21_V_per_m2": -1.43, "asymmetry": 0.16, "Vzz_axis": "at 46° to its shortest bond (to Se)", "isotope": "39K", "quadrupole_coupling_size_MHz": 2.09, "highest_NQR_line_MHz": 1.05}, "K2": {"Vzz_1e21_V_per_m2": -1.33, "asymmetry": 0.12, "Vzz_axis": "at 47° to its shortest bond (to Se)", "isotope": "39K", "quadrupole_coupling_size_MHz": 1.95, "highest_NQR_line_MHz": 0.976}, "Y": {"Vzz_1e21_V_per_m2": 0.68, "asymmetry": 0.09}, "Pa": {"Vzz_1e21_V_per_m2": null}, "Se1": {"Vzz_1e21_V_per_m2": -2.14, "asymmetry": 0.55}, "Se2": {"Vzz_1e21_V_per_m2": 3.39, "asymmetry": 0.1}}}, "ground_state": {"method": "r²SCAN+rVV10", "program": "dft", "energy_above_hull_meV_per_atom": 32, "magnetic_order": "antiferromagnetic"}, "notes_on_the_results": {"notes": ["In 10²¹ V/m², Vzz comes out as +16.1 (asymmetry 0.22) at Pa. That isn't given as a value, since the f shell may be partly filled, and this calculation can't be relied on for which of its orbitals are filled.", "At Y, Se1 and Se2, a coarser mesh of k-points may change the gradient by up to a quarter, or by 0.04 × 10²¹ V/m² where it is small.", "The remaining notes are on the crystal's structure and ground state.", "The ground state's moments on protactinium are the spins alone, without the orbital moments that spin–orbit coupling brings. The real moments on protactinium, and their order, may be quite different, or they may vanish."]}, "run_times": {"this_property": ["r²SCAN+rVV10 single point with electric field gradients, 2 runs (16 atoms, spin-polarised): 1.7 min (210 k-points) and 5.7 min (432 k-points) on 16 vCPUs."]}}